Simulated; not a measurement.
{"formula": "Mg2Ag3Zn2", "space_group": "C2/m", "property": "plasma frequency and Fermi velocity", "method": {"name": "r²SCAN", "program": "The DFT code and BoltzTraP2 26.3.1", "known_error": "In our tests on 28 metals, its plasma frequencies missed the measured ones by 13% in the median and were mostly too high, most of all in the magnets Fe and FeSn, at 1.7 and 2.6 times the measured."}, "notes": ["BoltzTraP2 interpolated the bands from 3935 irreducible k-points. The sums over the Fermi surface are at 300 K, without spin–orbit coupling. The plasma frequency is Drude's, unscreened. All electrons are taken to have one mean free path λ, which isn't calculated. Correlations that make electrons heavier are left out."], "caution": "The crystal's structure or ground state is in some doubt; see the notes after the results.", "structure": {"cell": {"a": 9.916, "b": 3.224, "c": 7.338, "beta": 94.08}, "sites": [["Mg", "4i", 0.4195, 0, 0.2927], ["Ag", "2a", 0, 0, 0], ["Ag", "4i", 0.1443, 0, 0.4053], ["Zn", "4i", 0.2961, 0, 0.8779]], "relaxed_in": "r²SCAN", "starting_structure": "a calculated one from the Alexandria database"}, "values": {"plasma_frequency_eV": 7.39, "rms_fermi_velocity_1e5_m_per_s": 11.6, "resistivity_times_mean_free_path_1e-16_ohm_m2": 10.8, "lowest_plasma_frequency_eV": 7.26, "highest_plasma_frequency_eV": 7.52, "resistivity_times_mean_free_path_along_best_axis_1e-16_ohm_m2": 10.7, "resistivity_times_mean_free_path_along_worst_axis_1e-16_ohm_m2": 11.0}, "ground_state": {"method": "r²SCAN", "program": "dft", "energy_above_hull_meV_per_atom": 25, "magnetic_order": "none"}, "notes_on_the_results": {"notes": ["The plasma frequency is 7.52 eV at 11° from the normal to the ab plane, 7.38 along b and 7.26 at 11° from a, with a root mean square of 7.39. On their own k-mesh, these sums have 0.26 states per eV and atom at the Fermi level.", "The resistivity times λ is 11.0 × 10⁻¹⁶ Ω m² at 5° from [10−1] and 10.7 across that direction, with a harmonic mean of 10.8.", "The remaining notes are on the crystal's structure and ground state.", "The crystal's relaxation moved far from the starting structure."]}, "run_times": {"this_property": ["r²SCAN single point with band energies, 11 runs (7 atoms, 384 k-points): from 9 s (bands at 683 k-points) to 19 s (bands at 984 k-points) on 16 vCPUs (AMD EPYC), summing to 2.4 min.", "BoltzTraP2, band interpolation and Boltzmann transport, 3 runs (7 atoms): from 10 s (4 bands, 208 irreducible k-points) to 20 s (4 bands, 1,366 irreducible k-points) on 4 vCPUs (AMD EPYC), summing to 41 s.", "BoltzTraP2, band interpolation and Boltzmann transport (7 atoms, 5 bands, 3,935 irreducible k-points): 37 s on 32 vCPUs (AMD EPYC).", "Together these used 61 vCPU-minutes."]}}